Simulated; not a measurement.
{"formula": "Cs2Te", "space_group": "Pnma", "property": "lattice thermal conductivity", "of": {"temperature_K": 300}, "method": {"name": "the phonons' Boltzmann equation with three-phonon, four-phonon and isotope scattering, and wave-like tunnelling between branches, on forces from r²SCAN+rVV10", "program": "The DFT code, phono3py 4.13 and FourPhonon 1.3, with our own scripts for the force constants", "known_error": "In our tests near 300 K, some in PBEsol, crystals that were too anharmonic for this method or had imaginary modes came out at 0.3 to 4 times the measured value."}, "notes": ["An element's sites are numbered in the order in which the structure lists them.", "Wavevectors q are in the reciprocal axes of the conventional cell.", "The values leave out spin–orbit coupling.", "The remaining notes are on the crystal's structure and ground state.", "The gap in r²SCAN+rVV10 is typically 20 to 30% too narrow, by our tests.", "With spin–orbit coupling a gap in r²SCAN+rVV10 is usually too narrow, so it needn't be nearer the real one than the gap without."], "caution": "Some of these results are doubtful; see the notes after them.", "values": {"conductivity_W_per_m_K": null}, "structure": {"cell": {"a": 8.351, "b": 6.056, "c": 11.527}, "sites": [["Cs", "4c", 0.0289, 0.25, 0.2012], ["Cs", "4c", 0.1921, 0.25, 0.5755], ["Te", "4c", 0.233, 0.25, 0.8969]], "relaxed_in": "r²SCAN+rVV10", "starting_structure": "a calculated one from the Materials Project"}, "ground_state": {"method": "r²SCAN+rVV10", "program": "dft", "energy_above_hull_meV_per_atom": 0, "magnetic_order": "none"}, "notes_on_the_results": {"notes": ["The conductivity isn't settled, since at 300 K the calculated widths of its phonons are on average 11.0% of their frequencies, and we trust this perturbation theory only up to 8%. The fitted force constants give no imaginary phonon.", "The solution itself came to 0.27 W/(m K), as a mean over directions. That and the figures below may be far off, and count as no values. In our tests, crystals that were too anharmonic mostly came out at 0.4 to 0.9 times their measured conductivities, but CuI at 4 times. The force constants were fitted to the forces in 118 randomly displaced supercells, with Born charges found by perturbation theory with r²SCAN.", "By direction, the solution came to 0.22 W/(m K) along a, 0.29 along b and 0.30 along c.", "The heat capacity is 0.85 MJ/(m³ K). In displacements as large as classical thermal motion's, the cubic forces are 28% of the harmonic ones. The strongest bonds set that figure, which says little of a loosely held atom. Over all the modes, most of which carry little heat, the phonons' widths are on average 11.0% of their frequencies. Four-phonon collisions make 24% of the scattering of those that carry the heat.", "Half of the heat is carried by phonons below 23 cm⁻¹, and nine tenths below 72, in a spectrum that reaches 111. Half is carried by free paths of over 1.8 nm, in modes that hold 3.8% of the heat capacity. Half is carried by phonons that are faster than 0.98 km/s, and half by those that live longer than 1.9 ps. These medians follow whichever modes still carry the heat, so more scattering can raise them.", "By frequency, in steps of 10 cm⁻¹ from zero, the shares of the heat are 22, 24, 14, 7, 7, 6, 7, 3 and 4%, with 5% above 90. By branch, counted from the lowest at each wavevector, the first 6 carry 12, 25, 14, 5, 5 and 3%, and the other 30 together 37%.", "These are the 8 modes with the largest shares of the heat on this mesh of 693 wavevectors, each with its number of equivalent wavevectors, its frequency, speed and lifetime, and their joint share: branch 2 at q = (0, 0, 1/7), ×2, 5 cm⁻¹, 1.2 km/s, 99 ps, 3.0%; branch 2 at q = (1/9, 0, 0), ×2, 5 cm⁻¹, 1.2 km/s, 87 ps, 2.8%; branch 3 at q = (0, 0, 1/7), ×2, 9 cm⁻¹, 2.1 km/s, 22 ps, 2.1%; branch 2 at q = (0, 1/11, 1/7), ×4, 8 cm⁻¹, 1.2 km/s, 30 ps, 1.8%; branch 2 at q = (0, 1/11, 0), ×2, 6 cm⁻¹, 1.2 km/s, 43 ps, 1.8%; branch 3 at q = (0, 1/11, 1/7), ×4, 15 cm⁻¹, 2.2 km/s, 7.3 ps, 1.5%; branch 3 at q = (0, 1/11, 0), ×2, 12 cm⁻¹, 2.3 km/s, 8.9 ps, 1.3%; branch 1 at q = (1/9, 0, 0), ×2, 5 cm⁻¹, 1.2 km/s, 36 ps, 1.1%. The modes nearest Γ also stand for the longer waves that the mesh misses, so their shares, and those of the lowest frequencies, depend on the mesh. The four-phonon rates are sampled at random, so the lifetime and share of a mode that is scattered mostly that way can be far off.", "It would be 24% higher without four-phonon scattering, the same with one isotope of each element, and the same by relaxation times. Tunnelling between modes gives 41% of it, or 0.11 W/(m K), which is left out of the shares of the heat above. Our own correction for the longest sound waves, which phono3py's mesh samples poorly, gives 6% of the conductivity. In grains of 100 nm, whose walls scatter every phonon, it is 0.25 W/(m K), or 93% as much. That includes 0.11 W/(m K) of tunnelling, which was calculated again with the walls' scattering added to the modes' widths. Of the heat in those grains, tunnelling aside, half is carried below 26 cm⁻¹ and nine tenths below 80, and the lowest three branches carry 45%. With tunnelling, the conductivity within such a grain is 0.20 W/(m K) along a, 0.27 along b and 0.28 along c. Tunnelling isn't calculated again for the mean values without four-phonon scattering and with one isotope of each element, but is held at 0.11 W/(m K).", "By the fitted force constants, the lowest optical mode at Γ is 22 cm⁻¹, moving the atoms mostly along b, with 67% of its kinetic energy on Cs (37% on Cs1 and 30% on Cs2) and 33% on Te; and the lowest mode of the waves that double the cell, at q = (1/2, 1/2, 0), is 12 cm⁻¹, with 75% of its kinetic energy on Cs (46% on Cs2 and 28% on Cs1) and 25% on Te. Under 40 cm⁻¹ the fit can be off by tens of cm⁻¹, and can hide a weak instability. A mode can be low because its atoms are heavy, so these shares needn't show which atom is held most loosely.", "At 300 K its phonons are strongly damped. Heat then also shifts their frequencies, which is left out, and can change the value by a third or more.", "A separate calculation of its harmonic spectrum, by frozen waves, found no imaginary mode at its own wavevectors."]}, "run_times": {"this_property": ["Drawing of randomly displaced supercells: 1 s on 4 vCPUs (AMD EPYC).", "r²SCAN+rVV10 single point, 122 runs: from 8 s (36 atoms, 4 k-points) to 38 s (60 atoms, 2×2×2 k-mesh) on 16 vCPUs (AMD EPYC), summing to 37 min.", "r²SCAN DFPT permittivity and Born charges with their ground state (12 atoms, 36 k-points, further k-points of its own for the field's response): 33 s on 16 vCPUs (AMD EPYC).", "phono3py and FourPhonon, phonon Boltzmann transport with three-phonon scattering and randomly sampled four-phonon processes, after a fit of force constants to given forces (12 atoms, 693 three-phonon q-points): 4.7 min on 16 vCPUs (AMD EPYC).", "Together these used 11 vCPU-hours."]}}